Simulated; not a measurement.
{"formula": "MgGa2F6", "space_group": "C2/c", "property": "elastic stiffness", "method": {"name": "r²SCAN, from the stresses under strains of about 1% with the atoms relaxed, at 0 K", "program": "dft", "known_error": "In our tests of r²SCAN on semiconductors and insulators without moments, the bulk modulus was typically 6% from the measured one (167 crystals), and the shear modulus 4%, mostly too high (57)."}, "notes": ["The constants are the independent ones, in Voigt's notation, with x along a and y in the plane of a and b.", "The first three moduli are a polycrystal's, as Hill's means of Reuss's and Voigt's bounds, and they give the sound speeds and the Debye temperature. The hydrostatic bulk modulus is a single crystal's, in the limit of zero pressure. The minimum conductivity is Cahill's estimate of what vibrations alone would carry in the same solid fully disordered, at high temperature, and isn't the crystal's.", "An elastically stable crystal can still have unstable vibrations.", "The remaining notes are on the crystal's structure and ground state.", "The gap of a halide in r²SCAN is typically 25 to 35% too narrow, by our tests."], "caution": "Some of these results are doubtful; see the notes after them.", "values": {"bulk_modulus_GPa": 30.6, "shear_modulus_GPa": 20.6, "young_modulus_GPa": 50.5, "poisson_ratio": 0.22, "elastically_stable": true, "elastic_constants_GPa": {"C11": 68.9, "C12": 25.2, "C13": 31.6, "C22": 28.6, "C23": 12.4, "C33": 104, "C44": 21.5, "C55": 29.8, "C66": 21.9, "C15": 11.5, "C25": 8.6, "C35": 11.8, "C46": 3.8}, "density_g_per_cm3": 3.47, "hydrostatic_bulk_modulus_GPa": 23.4, "bulk_modulus_bounds_GPa": [23.4, 37.7], "shear_modulus_bounds_GPa": [17.8, 23.4], "universal_anisotropy_index": 2.2, "bulk_over_shear_modulus": 1.48, "young_moduli_along_x_y_z_GPa": [42.2, 18.7, 87.6], "linear_compressibilities_along_x_y_z_per_TPa": [0.68, 35.4, 6.7], "longitudinal_sound_speed_km_per_s": 4.09, "transverse_sound_speed_km_per_s": 2.44, "mean_sound_speed_km_per_s": 2.7, "debye_temperature_K": 327, "minimum_lattice_thermal_conductivity_W_per_m_K": 0.83}, "structure": {"cell": {"a": 14.143, "b": 8.309, "c": 4.735, "beta": 107.28}, "sites": [["Mg", "4e", 0, 0.121, 0.25], ["Ga", "8f", 0.1977, 0.151, 0.8464], ["F", "8f", 0.0816, 0.0764, 0.9839], ["F", "8f", 0.095, 0.2447, 0.5397], ["F", "8f", 0.2571, 0.4413, 0.4581]], "relaxed_in": "r²SCAN", "starting_structure": "a calculated one from the Alexandria database"}, "ground_state": {"method": "r²SCAN", "program": "dft", "energy_above_hull_meV_per_atom": 94, "magnetic_order": "none"}, "notes_on_the_results": {"notes": ["The crystal is so anisotropic that its polycrystal's bulk modulus, and what follows from that, is only a rough guide."]}, "run_times": {"this_property": ["r²SCAN relaxation in a fixed cell for the elastic constants, 9 runs (18 atoms, 72 k-points): from 8 s (2 steps) to 23 s (5 steps) on 16 vCPUs (AMD EPYC), summing to 2.5 min."]}}